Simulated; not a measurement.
{"formula": "KNiFeF6", "space_group": "P312", "property": "effective masses", "method": {"name": "r²SCAN+U without spin–orbit coupling or phonons, as the bare bands' conductivity masses, averaged over each edge's carriers at 300 K", "program": "The DFT code and BoltzTraP2 26.3.1"}, "notes": ["A carrier's mass is the harmonic mean over directions.", "The distance to the next band is the least at one k-point, among the states within 0.1 eV of the edge.", "A density-of-states mass is that of one band with both spins which would hold as many carriers.", "The moments are held in their order, which a real crystal may have lost at 300 K. Another order, even of nearly the same energy, can halve or double a heavy mass.", "Values are capped at 50 mₑ. A heavier mass is only rough, and the interpolation's noise can make it far too light.", "These masses can depend strongly on the U, and with the same U two codes differed by a quarter in one of our tests. Real carriers in such a crystal may hop as small polarons, which are left out.", "Coordinates of k are in the reciprocal axes of the conventional cell.", "The remaining notes are on the crystal's structure and ground state.", "In our tests on five chlorides and bromides, the gap in r²SCAN with a U was up to 1.5 eV too narrow. We have tested no fluoride, whose gap may be several eV too narrow.", "r²SCAN+U can choose the wrong magnetic order, or give one to a crystal that really has none."], "caution": "Some of these results are doubtful; see the notes after them.", "structure": {"cell": {"a": 5.276, "c": 5.699}, "sites": [["K", "1a", 0, 0, 0], ["Ni", "1d", "1/3", "2/3", 0.5], ["Fe", "1f", "2/3", "1/3", 0.5], ["F", "6l", 0.3795, 0.0089, 0.6892]], "relaxed_in": "r²SCAN+U (U = 2.4 eV on Ni and 2.5 eV on Fe)", "starting_structure": "a calculated one from the Alexandria database"}, "values": {"electron_mass_mₑ": "over 50", "electron_masses_by_direction_mₑ": {"in the ab plane": "over 50", "along c": "over 50"}, "electron_density_of_states_mass_mₑ": 21, "effective_density_of_conduction_states_at_300_K_per_cm3": 2.4e+21, "conduction_bottom_at": "Γ", "distance_to_the_next_conduction_band_of_its_spin_eV": 0.01, "distance_to_the_conduction_bottom_of_the_other_spin_eV": 2.02, "hole_mass_mₑ": 45, "hole_masses_by_direction_mₑ": {"in the ab plane": 33, "along c": "over 50"}, "hole_density_of_states_mass_mₑ": 29, "effective_density_of_valence_states_at_300_K_per_cm3": 3.9e+21, "valence_top_at": "near k = (0.62, −0.29, 0.12)", "distance_to_the_next_valence_band_of_its_spin_eV": 0.0, "distance_to_the_valence_top_of_the_other_spin_eV": 0.15}, "ground_state": {"method": "r²SCAN+U", "program": "dft", "energy_above_hull_meV_per_atom": 20, "magnetic_order": "ferrimagnetic", "kind_of_order_is_decided_in_this_method": false}, "notes_on_the_results": {"notes": ["Electrons, whose edge lies at Γ: 89 mₑ in the ab plane and 850 along c, with a harmonic mean of 130. Their density-of-states mass, that of one band with both spins which would hold as many carriers as all their valleys do, is 21.2 mₑ. At the edge's own wavevector, the next band of its spin lies 0.08 eV higher. Among the states within 0.1 eV of the edge, that vertical distance falls to about 0.01 eV. The other spin's edge lies about 2.02 eV higher.", "Holes, whose edge lies at a point near k = (0.62, −0.29, 0.12): 32.9 mₑ in the ab plane and 150 along c, with a harmonic mean of 44.5. Their density-of-states mass, that of one band with both spins which would hold as many carriers as all their valleys do, is 28.8 mₑ. At the edge's own wavevector, the next band of its spin lies 0.07 eV lower. Among the states within 0.1 eV of the edge, that vertical distance falls to zero. The other spin's edge lies about 0.15 eV lower.", "HSE06 puts the valence top at M, so the holes' masses may differ from these.", "The remaining notes are on the crystal's structure and ground state.", "The magnetic order is undecided, since the lowest states are too close to rank with confidence."], "on_the_method": {"known_error": "We have no test on magnets or on bands as narrow as its electrons' and holes', whose masses depend strongly on the functional and the U, and whose real carriers often hop as small polarons."}}, "run_times": {"this_property": ["r²SCAN+U single point with band energies, 4 runs (9 atoms, 392 k-points, spin-polarised): from 18 s (bands at 40 k-points) to 52 s (bands at 320 k-points) on 16 vCPUs (Intel Xeon), summing to 2.2 min.", "r²SCAN+U single point with band energies (9 atoms, 392 k-points, bands at 1 k-point, spin-polarised): 34 s on 4 vCPUs (Intel Xeon).", "BoltzTraP2, band interpolation and Boltzmann transport (9 atoms, 8 bands, 65 irreducible k-points): 5 s on 4 vCPUs (AMD EPYC).", "Together these used 38 vCPU-minutes."]}}